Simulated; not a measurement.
{"material": "amorphous SiO₂/largely crystalline HfO₂ with an oxide layer of 50% Al and 50% Y", "family": "dipole layers between amorphous silica and largely crystalline hafnia", "design": {"dopant": "Y", "codopant": "Al", "share": 50}, "added_cations_1e14_per_cm2": {"Al": 3.63, "Y": 3.63}, "method": "Learned potentials made this structure. NEP89 quenched the two films, and PET-MAD relaxed them, and then, with every mass set to 25 u, melted the middle of the stack at 5000 K, held it at 3200 K for 4.5 ps, cooled it to 1400 K in 9 ps and then to 100 K, and relaxed it. r²SCAN at 500 eV (PAW, Γ point, dipole correction) then relaxed it for up to 12 steps, towards 0.12 eV/Å. Atoms tagged 0 stayed where the potentials put them, and those tagged 2 moved as one body. The undoped stacks' and crystalline oxides' values were calculated beforehand in the DFT code, with the same PAW files. A threshold shift is the vacuum step of a blank, which is the same stack with a layer of HfO₂, less this stack's.", "check_against_measurements": "This method missed its check: for six elements, differences between mean shifts were 0.32 V off, where 0.25 was allowed and predicting no change gives 0.44. That supports a large change's direction, and not its size. The other quantities are unchecked. Measured with Al alone, in other stacks: +40 mV for each 10¹⁴/cm² (Suarez-Segovia et al., IEEE Electron Device Letters), and +0.12 V for 0.56 nm of its oxide (Zheng et al., IEEE Transactions on Electron Devices, 2022). Measured with Y alone, in other stacks: −0.14 V for 0.1 nm of its oxide, and −0.22 V for 0.7 nm (Zheng et al., IEEE Transactions on Electron Devices, 2022).", "limits": "There is no silicon channel, gate metal or fixed charge, and the layer was put at the interface by hand. The potentials have no explicit long-range electrostatics. PET-MAD's energies favour large dipoles more than r²SCAN's do, so it probably exaggerates differences between layers. The slab's free faces can set its gap. The melt's height is fixed by an assumed volume for each oxide, which the added thickness mostly repeats.", "note": "This is one small glass. Its step scatters from glass to glass by 0.6 to 1.2 V, depending on the layer, so only the mean of many is a prediction. A state's shares are as the DFT code divides it among the atoms, and another division would give other shares.", "zero_of_the_shifts": "The blank only adds HfO₂ to HfO₂, which should shift nothing, yet its vacuum step lies 0.26 ± 0.05 V from that of the stack with no layer, for an unknown cause. So the zero of these shifts is unsure by about that much, and those from the blank were mostly more negative than the measured ones. This layer's mean shift is negative from the blank and positive from the stack with no layer, so the calculation doesn't show which way it moves a threshold.", "threshold_shift_of_all_cells_V": {"mean": -0.181, "standard_error": 0.07, "cells": 128, "mean_from_the_stack_with_no_layer": 0.084}, "r2SCAN": {"vacuum_step_hafnia_less_silica_eV": -1.089, "slab_gap_eV": 3.974, "highest_filled_state_shares": {"O": 0.96, "Si": 0.01, "Hf": 0.02, "Y": 0.0, "Al": 0.01}, "lowest_empty_state_shares": {"O": 0.38, "Si": 0.0, "Hf": 0.61, "Y": 0.0, "Al": 0.0}, "threshold_shift_V": 0.315, "largest_force_left_eV_per_angstrom": 0.113, "dopants": {"Al": {"effective_coordination_number": 4.33, "oxygen_bond_angstrom": 1.805, "share_of_its_oxygens_on_Si": 0.27, "share_of_its_oxygens_on_Hf": 0.8}, "Y": {"effective_coordination_number": 5.04, "oxygen_bond_angstrom": 2.231, "share_of_its_oxygens_on_Si": 0.31, "share_of_its_oxygens_on_Hf": 0.62}}, "Si_O_Si_bridges": 42, "oxygens_on_one_Si": 12, "O_O_bonds": 0}, "structure_from_the_learned_potentials": {"cell_angstrom": [10.5, 10.5, 29.0], "elements": "O O O O O O Si O O O O Si O Si O O O O O O Si Si O O O Si O O Si Si O O Si O O O Si Si O O O Si O Si O Si O O O O O Si Si Si O O Si Si O Si O Si O Si O O O Si O O O Si O O O Hf O O O Hf Hf Hf O O O Hf Hf O O O O O O O O O O O Hf O O Hf O Hf O Hf O O Hf Hf O O Hf O O Hf Hf Hf O O O O O Hf Hf Hf O O O O O O Hf O O O Hf Hf O O Hf Hf O O O Y Al Al O O O Al O Y O O Y O O O O O Y Al", "tags": "10001101011011010100010001101011110100110100101110011000110110110010001012112222121121221212222111111221211221212112211222212111121221121112221211111111111111111111", "positions_angstrom": [[3.893, 6.698, 19.946], [0.661, 9.747, 8.315], [6.392, 0.08, 6.05], [7.056, 6.276, 7.94], [9.377, 1.117, 11.984], [6.369, 4.86, 9.804], [3.548, 4.322, 8.562], [0.43, 9.493, 12.35], [1.014, 5.761, 5.692], [2.041, 8.813, 10.404], [6.937, 9.966, 16.119], [2.032, 4.522, 5.991], [5.183, 7.435, 9.509], [6.166, 8.681, 9.903], [0.21, 8.219, 6.197], [8.691, 2.283, 9.674], [8.786, 9.761, 7.04], [3.741, 5.349, 9.771], [6.623, 9.384, 8.464], [3.448, 2.837, 9.209], [7.683, 5.137, 8.871], [5.995, 0.297, 12.101], [4.848, 4.446, 7.593], [6.923, 8.059, 6.115], [3.56, 4.6, 5.339], [10.311, 6.226, 9.72], [6.31, 4.296, 14.069], [0.083, 6.417, 8.104], [1.639, 10.111, 9.544], [8.781, 2.547, 8.064], [7.226, 7.862, 10.928], [2.921, 4.707, 12.371], [0.971, 8.247, 11.484], [6.971, 10.127, 13.209], [0.452, 0.403, 5.937], [1.324, 1.457, 12.987], [10.4, 6.648, 6.493], [6.131, 1.59, 6.617], [0.902, 5.292, 10.528], [6.296, 7.585, 13.575], [1.228, 3.154, 5.542], [1.507, 5.453, 12.066], [7.602, 1.926, 7.177], [0.953, 1.858, 6.503], [10.291, 7.62, 10.552], [5.069, 4.354, 5.986], [8.825, 5.635, 9.892], [5.493, 9.74, 10.914], [8.128, 3.367, 12.187], [2.431, 1.623, 7.113], [10.278, 2.245, 7.557], [0.406, 0.603, 12.016], [8.287, 2.047, 11.249], [3.51, 1.493, 8.305], [5.62, 2.829, 5.666], [5.017, 1.381, 7.771], [6.803, 6.926, 12.206], [7.783, 4.407, 13.378], [8.871, 6.285, 6.007], [5.182, 5.949, 10.158], [0.927, 0.731, 10.46], [7.275, 6.494, 6.348], [7.951, 5.867, 12.644], [0.203, 8.132, 15.593], [2.263, 4.556, 7.603], [8.531, 4.134, 7.932], [6.858, 1.343, 11.189], [10.399, 9.663, 6.87], [6.222, 5.468, 5.593], [3.064, 0.186, 9.114], [9.521, 8.387, 14.497], [7.186, 9.444, 6.929], [1.766, 8.282, 15.213], [3.964, 10.302, 23.649], [2.215, 1.439, 18.044], [9.355, 8.05, 19.551], [9.2, 2.656, 21.647], [7.46, 7.862, 23.603], [7.466, 10.305, 23.651], [5.711, 3.904, 23.231], [7.519, 0.598, 17.742], [7.463, 1.245, 22.126], [6.09, 9.587, 18.461], [7.439, 1.534, 19.706], [3.962, 2.61, 23.598], [0.412, 0.078, 18.274], [3.966, 6.49, 22.125], [9.213, 0.126, 21.837], [5.457, 7.032, 17.997], [3.96, 5.053, 23.657], [0.366, 4.033, 19.443], [2.206, 2.65, 21.646], [0.466, 5.049, 23.661], [9.208, 7.904, 21.645], [5.715, 0.127, 21.834], [5.572, 4.309, 17.509], [5.39, 6.116, 11.78], [7.43, 7.149, 19.894], [2.172, 2.894, 19.436], [5.474, 1.569, 17.742], [0.395, 1.523, 19.975], [5.716, 9.155, 23.223], [5.709, 2.653, 21.643], [5.513, 8.093, 19.675], [7.461, 5.054, 23.661], [9.136, 2.949, 19.489], [0.302, 3.836, 16.099], [0.456, 2.607, 23.601], [9.21, 3.904, 23.235], [3.868, 0.142, 18.32], [5.715, 5.374, 21.841], [0.554, 6.764, 20.02], [7.463, 6.493, 22.131], [7.121, 7.454, 16.147], [4.011, 1.478, 19.959], [2.217, 9.152, 23.224], [0.467, 6.487, 22.128], [7.601, 8.798, 14.596], [9.413, 6.717, 18.109], [2.222, 7.899, 21.639], [7.456, 2.611, 23.604], [3.97, 7.86, 23.597], [9.214, 5.377, 21.849], [2.137, 8.078, 19.543], [3.963, 1.241, 22.124], [0.41, 5.279, 17.75], [8.972, 4.225, 17.697], [7.353, 4.096, 19.639], [0.502, 9.292, 19.834], [0.472, 7.858, 23.595], [2.268, 4.335, 17.877], [2.215, 5.372, 21.838], [9.214, 9.156, 23.229], [3.872, 9.289, 19.837], [8.806, 9.815, 18.682], [0.464, 10.299, 23.654], [5.696, 2.926, 19.426], [3.903, 5.5, 18.071], [2.233, 6.915, 17.824], [2.211, 0.124, 21.835], [0.462, 1.239, 22.128], [2.212, 3.903, 23.231], [9.517, 1.692, 17.734], [5.716, 7.902, 21.639], [0.114, 6.419, 15.826], [5.634, 2.862, 15.812], [9.191, 3.034, 16.382], [10.428, 4.971, 14.786], [4.267, 9.091, 16.655], [3.847, 6.325, 15.947], [4.006, 4.021, 19.605], [2.977, 7.87, 16.375], [3.888, 3.463, 14.689], [7.412, 5.818, 17.912], [8.794, 4.251, 14.673], [2.186, 9.491, 18.004], [3.155, 2.484, 12.925], [10.407, 9.186, 16.8], [1.709, 7.07, 12.317], [0.492, 4.921, 13.184], [4.752, 1.088, 12.746], [7.672, 2.139, 16.191], [4.389, 5.502, 14.002], [5.943, 8.555, 16.891]]}, "structure_after_r2SCAN": {"cell_angstrom": [10.5, 10.5, 29.0], "elements": "O O O O O O Si O O O O Si O Si O O O O O O Si Si O O O Si O O Si Si O O Si O O O Si Si O O O Si O Si O Si O O O O O Si Si Si O O Si Si O Si O Si O Si O O O Si O O O Si O O O Hf O O O Hf Hf Hf O O O Hf Hf O O O O O O O O O O O Hf O O Hf O Hf O Hf O O Hf Hf O O Hf O O Hf Hf Hf O O O O O Hf Hf Hf O O O O O O Hf O O O Hf Hf O O Hf Hf O O O Y Al Al O O O Al O Y O O Y O O O O O Y Al", "tags": "10001101011011010100010001101011110100110100101110011000110110110010001012112222121121221212222111111221211221212112211222212111121221121112221211111111111111111111", "positions_angstrom": [[3.594, 6.84, 19.684], [0.661, 9.747, 8.315], [6.392, 0.08, 6.05], [7.056, 6.276, 7.94], [9.207, 0.978, 11.88], [6.348, 4.857, 9.78], [3.548, 4.322, 8.562], [0.392, 9.467, 12.316], [1.014, 5.761, 5.692], [2.036, 8.814, 10.398], [6.651, 10.125, 15.903], [2.032, 4.522, 5.991], [5.145, 7.428, 9.402], [6.093, 8.679, 9.846], [0.21, 8.219, 6.197], [8.674, 2.259, 9.652], [8.786, 9.761, 7.04], [3.704, 5.372, 9.741], [6.623, 9.384, 8.464], [3.448, 2.837, 9.209], [7.683, 5.137, 8.871], [5.781, 0.354, 11.927], [4.848, 4.446, 7.593], [6.923, 8.059, 6.115], [3.56, 4.6, 5.339], [10.28, 6.234, 9.693], [6.142, 4.31, 13.885], [0.083, 6.417, 8.104], [1.636, 10.118, 9.546], [8.781, 2.547, 8.064], [7.163, 7.887, 10.86], [2.82, 4.667, 12.222], [0.96, 8.237, 11.459], [6.73, 10.237, 13.074], [0.452, 0.403, 5.937], [1.073, 1.468, 13.004], [10.4, 6.648, 6.493], [6.131, 1.59, 6.617], [0.863, 5.266, 10.442], [6.196, 7.631, 13.457], [1.228, 3.154, 5.542], [1.425, 5.438, 11.975], [7.602, 1.926, 7.177], [0.953, 1.858, 6.503], [10.277, 7.619, 10.529], [5.069, 4.354, 5.986], [8.797, 5.657, 9.894], [5.339, 9.72, 10.806], [8.025, 3.302, 12.118], [2.431, 1.623, 7.113], [10.278, 2.245, 7.557], [0.265, 0.564, 11.986], [8.162, 1.984, 11.177], [3.51, 1.493, 8.305], [5.62, 2.829, 5.666], [5.017, 1.381, 7.771], [6.725, 6.947, 12.121], [7.629, 4.396, 13.237], [8.871, 6.285, 6.007], [5.156, 5.959, 10.079], [0.913, 0.729, 10.475], [7.275, 6.494, 6.348], [7.84, 5.849, 12.517], [-0.04, 8.252, 15.352], [2.263, 4.556, 7.603], [8.531, 4.134, 7.932], [6.698, 1.362, 11.024], [10.399, 9.663, 6.87], [6.222, 5.468, 5.593], [3.064, 0.186, 9.114], [9.288, 8.47, 14.241], [7.186, 9.444, 6.929], [1.51, 8.434, 14.949], [3.654, 10.449, 23.372], [1.929, 1.614, 17.777], [9.05, 8.197, 19.275], [8.89, 2.802, 21.371], [7.15, 8.009, 23.327], [7.156, 10.452, 23.375], [5.401, 4.05, 22.955], [7.244, 0.74, 17.514], [7.153, 1.391, 21.85], [5.802, 9.736, 18.229], [7.143, 1.671, 19.465], [3.652, 2.756, 23.322], [0.129, 0.225, 18.016], [3.656, 6.636, 21.849], [8.903, 0.272, 21.561], [5.146, 7.183, 17.724], [3.651, 5.199, 23.38], [0.06, 4.167, 19.24], [1.896, 2.796, 21.37], [0.156, 5.196, 23.384], [8.898, 8.05, 21.369], [5.405, 0.273, 21.558], [5.294, 4.443, 17.269], [5.307, 6.16, 11.695], [7.124, 7.292, 19.624], [1.88, 3.043, 19.185], [5.191, 1.699, 17.512], [0.107, 1.655, 19.716], [5.406, 9.301, 22.947], [5.399, 2.799, 21.367], [5.21, 8.231, 19.408], [7.151, 5.201, 23.384], [8.839, 3.09, 19.242], [0.086, 3.966, 15.979], [0.146, 2.754, 23.325], [8.9, 4.051, 22.959], [3.572, 0.295, 18.068], [5.405, 5.52, 21.565], [0.268, 6.884, 19.705], [7.153, 6.639, 21.855], [6.888, 7.623, 15.99], [3.697, 1.628, 19.696], [1.907, 9.298, 22.947], [0.157, 6.633, 21.852], [7.398, 8.929, 14.446], [9.096, 6.874, 17.833], [1.912, 8.045, 21.363], [7.146, 2.758, 23.327], [3.66, 8.007, 23.32], [8.905, 5.524, 21.572], [1.85, 8.236, 19.266], [3.653, 1.387, 21.847], [0.102, 5.448, 17.593], [8.683, 4.369, 17.476], [7.054, 4.235, 19.402], [0.201, 9.42, 19.562], [0.162, 8.004, 23.319], [1.966, 4.526, 17.698], [1.905, 5.518, 21.562], [8.904, 9.302, 22.952], [3.576, 9.434, 19.568], [8.52, 9.954, 18.418], [0.154, 10.445, 23.378], [5.404, 3.078, 19.18], [3.622, 5.642, 17.825], [2.005, 7.1, 17.542], [1.901, 0.27, 21.558], [0.152, 1.386, 21.852], [1.902, 4.05, 22.955], [9.247, 1.838, 17.506], [5.406, 8.049, 21.363], [-0.106, 6.549, 15.613], [5.399, 2.93, 15.63], [8.946, 3.179, 16.163], [10.258, 5.062, 14.643], [3.989, 9.236, 16.386], [3.588, 6.433, 15.665], [3.727, 4.172, 19.36], [2.738, 7.984, 16.073], [3.671, 3.515, 14.52], [7.108, 5.958, 17.657], [8.63, 4.302, 14.536], [1.895, 9.67, 17.756], [2.904, 2.483, 12.817], [10.123, 9.313, 16.542], [1.694, 7.036, 12.264], [0.385, 4.925, 13.072], [4.507, 1.144, 12.498], [7.431, 2.264, 15.976], [4.22, 5.526, 13.806], [5.663, 8.721, 16.662]]}, "run_times": ["melt and quench of 2 cells with the learned potential PET-MAD, 64 runs (164 atoms): 1,967 to 5,320 s each on 4 vCPUs (AMD EPYC, Intel Xeon).", "r²SCAN relaxation, 128 runs (164 atoms): 101 to 835 s each on 16 vCPUs (AMD EPYC, Intel Xeon).", "HSE06 single point, 4 runs (164 atoms): 487 to 615 s each on 16 vCPUs (AMD EPYC)."]}